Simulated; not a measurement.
{"fragment": "SiHI", "formula": "SiHI", "face": "Ti₅Si₃(0001)", "about": "Part of a network of reactions for the thermal atomic layer deposition of Ti5Si3 on itself. The slab was cut from the crystal at rev-vdW-DF2's lattice (a = 7.444, c = 5.105 Å), and is 7.7 Å thick, with its lowest 53% of atoms held and Si and Ti outermost. In rev-vdW-DF2 it had the lowest surface energy of 13 endings of 3 low-index faces that aren't polar, each in its smallest cell, at chemical potentials midway between those of the film's equilibria with its two neighbouring solids. It's a magnet in rev-vdW-DF2, with up to 0.3 μB on an atom, and the learned potentials that proposed its structures take no spin. In rev-vdW-DF2's tests of this slab with Cl, CO and an adatom, a finer k-mesh than the energies' moved an energy of adsorption by up to 0.005 eV (0.2%), and more held layers by 0.08 eV (3.8%), where the percentages are of those energies' mean size. The moments lie in the slab's held underside, and the calculated crystal has none. They vary by a few μB a cell with the method and the k-mesh, at little cost in energy. r²SCAN+rVV10 would make the clean slab a stronger magnet, and 10 meV an atom lower than without spin, but that state isn't used.", "method": "Plane-wave PAW DFT. rev-vdW-DF2 made the structures and vibrations, from starts that learned potentials proposed, and r²SCAN+rVV10, optB88-vdW and RPBE are single points on those structures. optB88-vdW is close kin to rev-vdW-DF2, so their agreement shows little, and RPBE has no dispersion, so it binds large fragments too weakly. A star marks what is adsorbed. Each fragment is alone in its cell on a clean face, where a film that grows is crowded and rough. Energies are electronic, with no zero-point energy unless they say so. The slab is Ti54Si36, with its lowest 48 atoms held, in a cell of 1.44 nm² by 25 Å, with a dipole correction. Its k-mesh is 2×2 shifted for structures and 3×3 shifted for energies, which are extrapolated from a Gaussian smearing of 0.2 eV. Each energy had a search for lower electronic states. rev-vdW-DF2's also tested for a magnet, and the other methods have spin only where it found one. Free molecules and solids were relaxed in rev-vdW-DF2 too, in cells and meshes of their own, and each method has one cutoff for them and the slab. Atoms count as bonded within 1.22 times the sum of their covalent radii plus 0.1 Å, and hollows of different stacking aren't told apart. Wavenumbers are with the slab held still, so by the reduced mass the stretch of a bond to one of its atoms is too low, by up to about half where that atom is much the lighter.", "search": "The learned potential PET-MAD relaxed 40 starts, which were made by docking it at random sites. It then tried 16 changes to the lowest. Another learned potential relaxed 96 more starts. DFT relaxed 2 of the proposed structures.", "known_errors": ["Against 9 binding energies of H, O and small molecules on Ru, Rh and Ir, derived from measurements, the mean absolute error was 0.33 eV (29% of the mean size) in rev-vdW-DF2, 0.49 (43%) in r²SCAN+rVV10, 0.33 (29%) in optB88-vdW and 0.29 (25%) in RPBE. In rev-vdW-DF2, all of them were too strong. RPBE's error is mostly that of NH₃ and two alkanes, which it binds too weakly or not at all. In rev-vdW-DF2, 7 differences between them of over 0.2 eV (0.61 on average) were 25% off, and 100% had the right sign. So rev-vdW-DF2 missed our pass mark (0.2 eV and 25%, with differences under 50% off and 85% right in sign). Trends between faces are barely tested. No measured case had a halogen, a precursor or a large ligand, or was on Mo or a compound.", "A random 75 early fragments were searched again, about three times as hard and from another seed. In rev-vdW-DF2 that found a state over 0.1 eV lower (3% of a mean formation energy) in 6 of them, by at most 0.8 eV. The larger ones among them had had about 50 to 65 starts on PET-MAD, where later ones have 112."], "first_starts_that_became_something_else_on_PET-MAD": {"SiH* + I*": 24, "H* + I* + Si*": 4, "SiI* + H*": 2}, "formation_energy_eV": {"reaction": "SiH4(g) + HI(g) → SiHI* + 2 H2(g)", "rev-vdW-DF2": -2.8, "r²SCAN+rVV10": -2.83, "optB88-vdW": -2.73, "RPBE": -1.92, "range": "0.91 eV, 35% of their mean size (0.10 eV without RPBE)", "signs": "agree"}, "in_rev-vdW-DF2": {"bonded": "Si to 3 Ti; H to 1 Ti; I to 1 Ti", "bonds_to_the_slab_Å": {"Si1–Ti(s)": [2.43, 2.59, 2.8], "H2–Ti(s)": [2.01], "I3–Ti(s)": [2.86]}, "own_bonds_Å": {"Si1–H2": 1.58, "Si1–I3": 2.65}, "bader_charge_e": -0.92, "bader_charges_e": {"Si1": 0.18, "H2": -0.65, "I3": -0.45}, "work_function_eV": {"clean": 4.54, "with_it": 4.73}, "d_band_centre_of_the_bonded_atoms_when_clean_eV": 0.95, "moment_of_the_cell_μB": {"clean": 2.07, "with_it": 0.35}, "largest_move_of_a_slab_atom_Å": 0.17, "wavenumbers_cm-1": "41 57 99 191 234 298 588 914 1668", "poses_and_their_eV_above_it_on_the_structures_mesh": [["Si to 3 Ti; H to 1 Ti; I to 1 Ti", 0.0], ["Si to 1 Si and 2 Ti; I to 2 Ti", 0.71]], "structure_Å": "Si1 0.00 0.00 1.67; H2 -1.51 0.44 1.83; I3 -0.29 -2.37 2.81; Ti(s) -0.15 -2.21 -0.04; Ti(s) -1.75 0.52 -0.17; Ti(s) 1.51 0.56 -0.15"}, "doubts": ["Some of these results are doubtful; see the notes after them."], "notes_on_the_results": {"doubts": ["It has no spin in r²SCAN+rVV10, which would make the slab a stronger magnet. Its energy includes rev-vdW-DF2's change with spin less the clean slab's, of -0.01 eV.", "It had the program's warning on its electronic state: unconfirmed state."]}, "run_times": ["a search for a fragment's poses with the learned potential PET-MAD (93 atoms): 224 s on 16 vCPUs (AMD EPYC).", "relaxations with a learned potential, and not DFT (93 atoms): 13 s on one shared H100.", "rev-vdW-DF2 relaxation of a slab, 3 runs (90 to 93 atoms): 360 to 873 s each on 16 vCPUs (AMD EPYC, Intel Xeon).", "rev-vdW-DF2 single point on a slab, with a search for lower electronic states, 5 runs (90 to 93 atoms): 38 to 9,352 s each on 16 vCPUs (AMD EPYC, Intel Xeon).", "r²SCAN+rVV10 single point on a slab, with a search for lower electronic states, 2 runs (90 to 93 atoms): 197 to 334 s each on 16 vCPUs (AMD EPYC, Intel Xeon).", "optB88-vdW single point on a slab, with a search for lower electronic states, 2 runs (90 to 93 atoms): 889 to 2,039 s each on 16 vCPUs (AMD EPYC).", "RPBE single point on a slab, with a search for lower electronic states, 2 runs (90 to 93 atoms): 1,162 to 1,175 s each on 16 vCPUs (AMD EPYC).", "rev-vdW-DF2 force constants of an adsorbate by finite differences in the DFT code (93 atoms): 1,118 s on 16 vCPUs (Intel Xeon)."]}